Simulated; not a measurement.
{"formula": "Tl2MgU2Se6", "space_group": "C2/m", "property": "altermagnetism and spin splitting", "method": {"name": "r²SCAN+rVV10", "program": "dft", "known_error": "Its classing of a given order agreed with a second analysis for all 137 antiferromagnets in our tests, so it is as sure as the calculated order and structure."}, "notes": ["The values leave out spin–orbit coupling.", "The remaining notes are on the crystal's structure and ground state.", "A partly filled 5f shell has several states in r²SCAN, and a calculation can end in one that is up to 0.1 eV per atom above the lowest, with another gap and another ranking of the magnetic orders.", "The moments on uranium are the spins alone, without the orbital moment, which opposes the spin and is usually as large or larger. The real moments on uranium, and their order, may be quite different, or they may vanish.", "r²SCAN puts the filled 5f levels of uranium too high and the empty ones too low, which can close a gap.", "r²SCAN+rVV10 can give a metal moments that are too large, or that the real one lacks, and can choose the wrong order."], "caution": "The crystal's structure or ground state is in some doubt; see the notes after the results.", "structure": {"cell": {"a": 7.064, "b": 12.205, "c": 8.065, "beta": 106.87}, "sites": [["Tl", "4g", 0, 0.166, 0], ["Mg", "2c", 0, 0, 0.5], ["U", "4h", 0, 0.3336, 0.5], ["Se", "4i", 0.2611, 0, 0.3016], ["Se", "8j", 0.2341, 0.1666, 0.704]], "relaxed_in": "r²SCAN+rVV10", "starting_structure": "a calculated one from the Alexandria database"}, "values": {"is_altermagnet": false, "largest_spin_moment_within_a_sphere_μB": 2.03}, "ground_state": {"method": "r²SCAN+rVV10", "program": "dft", "energy_above_hull_meV_per_atom": 37, "magnetic_order": "antiferromagnetic", "kind_of_order_is_decided_in_this_method": false}, "notes_on_the_results": {"notes": ["In the calculated order, spins are parallel out to 7.06 Å, and opposed in all of the U–U pairs at 8.07 Å and in none at 8.15 Å. The real crystal's pattern can be another.", "It isn't an altermagnet, since a translation takes one spin's atoms to the other's, which makes the two spins' bands the same at every k-point. None of the orders that were searched is one.", "The remaining notes are on the crystal's structure and ground state.", "The magnetic order is undecided, since the lowest states are too close to rank with confidence."]}}